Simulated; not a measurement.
{"what": "The least recoil energy that knocks TiF off a surface, as in sputtering and in the ion step of plasma atomic layer etching", "surface": "bare TiN(100), then modified (added F: 12 in the cell, or 16.8 per nm²)", "kick": "It's given to the group TiF, led by its Ti, along the outward normal. All its atoms get the same velocity, whereas a real collision usually hits one. Of a recoil of the Ti alone, only 72% would be the motion of the group as a whole, so its threshold could be quite different.", "series": "Other records change the material, its ending, the modifier, its coverage, the kicked atoms or the angle.", "method": "Born–Oppenheimer molecular dynamics in plane-wave PAW DFT, with r²SCAN in VASP, a cutoff of 400 eV and no dipole correction. It has a shifted 2×2 mesh, Gaussian smearing of 0.2 eV, whose free energy it follows, and the PAW files F, N and Ti_pv.", "search": "The kicked atoms are given one common velocity, and the rest start still, at 0 K. Velocity Verlet moves them on VASP's forces, with no thermostat and a time step that keeps each move under about 0.1 Å. As bonds stretch, the electrons are solved again from spin-polarised starts, and a lower state is taken. A trial near the threshold then goes back to about where that state became the lower. The energy that it still gains is added to the outward motion of the kicked atoms and their ligands. A trial ends once the leading atom has turned back, or has come clear, with whatever it carries, by 2.5 Å more than the covalent radii's sum and at least 4 Å, or by 0.8 Å less once it's over the whole slab and pulled by under 0.2 eV/Å. One that does neither in 1.6 ps or 700 steps, or that nears the slab's next image, counts as not leaving. One that is clear counts as leaving if it has energy to spare. That is its kinetic energy along the normal, less the binding that remains and the numerical drift of the total energy, of which a hot molecule, or one with atoms that weren't kicked, is charged only its rise's share. The binding comes from the slab and the fragment calculated apart, each neutral and as it stands. Kicks are tried until one that takes it off and one that doesn't lie within 6%. That assumes that a stronger kick never does less, which can fail where the atom runs into others or can take them with it. Where that seemed likely, a weaker kick was tried too.", "limits": "This is one site and one direction, and counts only the first flight. What leaves is taken to be neutral, and the electrons stay in their lowest state that was found. Their total spin is free to change, which a real flight may be too quick for, and would then cost more. There are no vibrations, which would spread the threshold, and no spin–orbit coupling, which would lower it for a heavy open-shell atom. It isn't the ion energy at which sputtering begins, since an ion passes on only part of its energy, and that has to be turned outwards.", "check_against_measurements": "Three thresholds in r²SCAN were checked against electron-beam damage. A threshold's largest part is the energy to free an atom, which was checked by 24 elements' cohesive energies, without zero-point or spin–orbit terms. In r²SCAN those are a mean of 0.36 eV (6%) off, and the differences between elements 0.51 eV (25%), of which 94% have the right sign. The three thresholds meet the marks that were set beforehand, and those differences miss theirs, of 20%. Neither check has a surface of this sort, so it's unchecked.", "slab": "Ti₃₂F₁₂N₃₂, over 71 Å². The slab was cut from the bulk crystal, with 4 atomic layers. The lowest 2 are held at the bulk's places. The modified layer is the lowest, in r²SCAN+rVV10 in our DFT code, of those that learned potentials proposed after 13,907 trial structures. A plasma leaves a layer that is less ordered, and often thicker. A plane of 8 F lies under all the host's free atoms, and parts them from the held layers by 3.9 Å. So the top is in effect a thin sheet on that plane, which a real surface may not form. Its lattice is r²SCAN+rVV10's, from our DFT code. Its free atoms were relaxed in r²SCAN in VASP, to a largest force of 0.02 eV/Å.", "threshold_in_r²SCAN": {"eV": 11.0, "between_eV": [10.76, 11.19], "found": "as the middle of those two kicks, to within 2.0%", "the_Ti_leaves_just_above_it_as": "TiF", "ratio_to_the_frozen_removal_energy": 1.28}, "the_kicked_atoms": {"about": "In r²SCAN, before the kick. Bonds are judged by distance, up to 1.25 times the covalent radii's sum, but none is counted between a compound's cations, and only one for an H on a non-metal. Bader's charges scatter by about 0.1 e between like atoms.", "kicked_mass_Da": 66.9, "depth_of_the_Ti_under_the_highest_atom_Å": 1.8, "bonds_to_the_rest_Å": {"Ti–N": [2.14, 2.14, 2.14, 2.15, 2.24]}, "bonds_within_the_group_Å": {"Ti–F": [1.8]}, "Bader_charges_e": {"the_kicked_Ti": 2.02, "the_whole_group": 1.39, "mean_of_the_atoms_that_hold_it": {"N": -1.64}}}, "frozen_removal_energy": {"about": "The energy to take the kicked atoms far away with every atom frozen, theirs and the slab's, as single points on the r²SCAN structure. The slab and the free atoms are each neutral, and each the lowest that a few starting spins led to. The other methods start from r²SCAN's electronic states, and only rVV10 has long-range dispersion. Nothing relaxes, so it's more than a desorption energy.", "eV": {"r²SCAN": 8.56, "r²SCAN+rVV10": 8.91, "PBEsol": 9.49, "RPBE": 7.69}, "the_methods": "agree that it costs energy", "spread_eV": 1.8, "spread_%_of_r²SCAN's": 21.0, "moments_in_r²SCAN_μB": {"free TiF": 3, "the slab that is left": 0.05}}, "trials_in_r²SCAN": [{"kick_eV": 10.76, "outcome": "the Ti turned back", "after_fs": 201, "steps_calculated": 90, "highest_rise_of_the_group's_centre_Å": 4.54, "drift_of_the_total_energy_%_of_the_kick": -1.4}, {"kick_eV": 11.19, "outcome": "TiF leaves", "after_fs": 210, "steps_calculated": 102, "highest_rise_of_the_group's_centre_Å": 5.56, "kinetic_energy_along_the_normal_eV": 0.45, "binding_that_remains_eV": 0.35, "spare_eV": 0.1, "drift_of_the_total_energy_%_of_the_kick": 0.1}, {"kick_eV": 11.49, "outcome": "TiF leaves", "after_fs": 192, "steps_calculated": 94, "highest_rise_of_the_group's_centre_Å": 5.85, "kinetic_energy_along_the_normal_eV": 1.17, "binding_that_remains_eV": 0.34, "spare_eV": 0.91, "drift_of_the_total_energy_%_of_the_kick": -1.0}, {"kick_eV": 12.28, "outcome": "TiF leaves", "after_fs": 145, "steps_calculated": 71, "highest_rise_of_the_group's_centre_Å": 5.45, "kinetic_energy_along_the_normal_eV": 2.61, "binding_that_remains_eV": 0.4, "spare_eV": 2.24, "drift_of_the_total_energy_%_of_the_kick": -0.2}], "tests_of_the_method": {"The frozen removal energy in r²SCAN on a shifted 4×4 mesh": {"eV": 8.46, "difference_eV": -0.1, "difference_%": -1.1}, "The frozen removal energy in r²SCAN with harder or semicore PAW files at 600 eV": {"eV": 8.6, "difference_eV": 0.04, "difference_%": 0.4}}, "structure": {"about": "In Å, with atoms counted from 0.", "cell": [[8.449, 0.0, 0.0], [0.0, 8.449, 0.0], [0.0, 0.0, 24.2]], "symbols": ["Ti", "Ti", "Ti", "Ti", "Ti", "Ti", "Ti", "Ti", "N", "N", "N", "N", "N", "N", "N", "N", "Ti", "Ti", "Ti", "Ti", "Ti", "Ti", "Ti", "Ti", "N", "N", "N", "N", "N", "N", "N", "N", "Ti", "Ti", "N", "N", "Ti", "Ti", "N", "N", "F", "F", "F", "Ti", "Ti", "N", "N", "Ti", "Ti", "N", "N", "F", "F", "F", "Ti", "Ti", "N", "N", "Ti", "Ti", "N", "N", "F", "F", "F", "Ti", "Ti", "N", "N", "Ti", "Ti", "N", "N", "F", "F", "F"], "positions": [[2.112, 4.224, 2.0], [4.224, 6.336, 2.0], [2.112, 0.0, 2.0], [4.224, 2.112, 2.0], [6.336, 4.224, 2.0], [0.0, 6.336, 2.0], [6.336, 0.0, 2.0], [0.0, 2.112, 2.0], [4.224, 4.224, 2.0], [6.336, 6.336, 2.0], [4.224, 0.0, 2.0], [6.336, 2.112, 2.0], [0.0, 4.224, 2.0], [2.112, 6.336, 2.0], [0.0, 0.0, 2.0], [2.112, 2.112, 2.0], [4.224, 4.224, 4.112], [6.336, 6.336, 4.112], [4.224, 0.0, 4.112], [6.336, 2.112, 4.112], [0.0, 4.224, 4.112], [2.112, 6.336, 4.112], [0.0, 0.0, 4.112], [2.112, 2.112, 4.112], [6.336, 4.224, 4.112], [0.0, 6.336, 4.112], [6.336, 0.0, 4.112], [0.0, 2.112, 4.112], [2.112, 4.224, 4.112], [4.224, 6.336, 4.112], [2.112, 0.0, 4.112], [4.224, 2.112, 4.112], [6.292, 2.156, 8.068], [6.381, -2.157, 8.068], [0.0, 2.112, 8.204], [0.0, -2.112, 8.184], [0.001, 2.112, 10.123], [-0.002, -2.112, 10.427], [2.095, 2.129, 10.18], [2.129, -2.129, 10.18], [6.343, 2.106, 6.12], [6.33, -2.106, 6.12], [4.222, 2.113, 12.225], [8.405, 4.268, 8.069], [8.493, -0.044, 8.069], [2.112, 4.224, 8.204], [2.112, 0.0, 8.184], [2.112, 4.225, 10.123], [2.112, -0.002, 10.427], [4.206, 4.242, 10.182], [4.242, -0.018, 10.182], [8.455, 4.218, 6.121], [8.442, 0.006, 6.121], [6.337, 4.222, 12.225], [10.516, -2.068, 8.068], [10.605, -6.381, 8.068], [4.224, -2.112, 8.204], [4.224, -6.337, 8.184], [4.225, -2.113, 10.123], [4.223, -6.337, 10.427], [6.319, -2.096, 10.18], [6.353, -6.354, 10.18], [10.567, -2.118, 6.12], [10.554, -6.33, 6.12], [8.446, -2.111, 12.225], [4.18, 0.044, 8.069], [4.268, -4.268, 8.069], [-2.112, 0.0, 8.204], [-2.112, -4.225, 8.184], [-2.112, 0.001, 10.123], [-2.112, -4.226, 10.427], [-0.018, 0.018, 10.182], [0.018, -4.242, 10.182], [4.231, -0.006, 6.121], [4.218, -4.218, 6.121], [2.113, -0.002, 12.225]], "held_atoms": [0, 1, 2, 3, 4, 5, 6, 7, 8, 9, 10, 11, 12, 13, 14, 15, 16, 17, 18, 19, 20, 21, 22, 23, 24, 25, 26, 27, 28, 29, 30, 31], "kicked_atoms": [37, 64], "direction_of_the_kick": [0, 0, 1], "moves_of_over_0.2_Å_by_the_end_of_the_trial_at_11.19_eV": {"N 35": [0.0, 0.0, -0.29], "Ti 37": [0.08, 0.05, 5.56], "Ti 48": [-0.38, -0.38, 0.13], "F 53": [0.58, 0.6, 0.08], "F 64": [0.0, 0.0, 5.57], "Ti 70": [0.34, 0.34, 0.12], "F 75": [-0.65, -0.66, 0.15]}}, "run_times": ["r²SCAN relaxation in VASP (76 atoms): 2,053 s on 32 vCPUs (AMD EPYC).", "single point in VASP (r²SCAN), 9 runs (74 to 76 atoms): 205 to 1,115 s each on 32 vCPUs (AMD EPYC, Intel Xeon).", "single points of a free atom or molecule in VASP, in several spin states (r²SCAN), 5 runs (2 atoms): 143 to 445 s each on 16 vCPUs (AMD EPYC, Intel Xeon).", "a leg of a r²SCAN trajectory in VASP, 23 runs (76 atoms): 1,307 to 11,620 s each on 32 vCPUs (AMD EPYC, Intel Xeon).", "single points in VASP (r²SCAN, r²SCAN+rVV10, PBEsol, RPBE), 2 runs (74 to 76 atoms): 259 to 402 s each on 32 vCPUs (AMD EPYC).", "single points of a free atom or molecule in VASP, in several spin states (r²SCAN, r²SCAN+rVV10, PBEsol, RPBE) (2 atoms): 216 s on 16 vCPUs (Intel Xeon).", "r²SCAN single point in VASP, with Bader's charges by critic2 (76 atoms): 297 s on 32 vCPUs (AMD EPYC)."]}